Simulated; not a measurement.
{"formula": "SrCaAu6", "space_group": "Pm-3", "property": "Mössbauer parameters", "of": {"nucleus": "197Au"}, "method": {"name": "r²SCAN", "program": "dft", "known_error": "Those of linear gold(I) were 11 to 38% too small, and those of square-planar gold(III) up to 1.9 mm/s off, most of all where the measured one is near zero."}, "notes": ["Spin–orbit coupling is left out, which can move the gradients at and beside Au. In our tests it moved some heavy elements' by next to nothing, and Bi's in Bi₂Se₃ by over half.", "The line was fitted to shifts from −1.47 to +2.45 mm/s, so one outside that range may be further off."], "structure": {"cell": {"a": 5.544}, "sites": [["Sr", "1a", 0, 0, 0], ["Ca", "1b", 0.5, 0.5, 0.5], ["Au", "6f", 0.2526, 0, 0.5]], "relaxed_in": "r²SCAN", "starting_structure": "a calculated one from the Alexandria database"}, "values": {"sites": {"Au": {"isomer_shift_mm_per_s": null, "quadrupole_splitting_mm_per_s": -2.73, "Vzz_1e21_V_per_m2": -25.7, "asymmetry": 0.06, "Vzz_axis": "along ⟨100⟩ (towards a neighbouring Au)"}}}, "ground_state": {"method": "r²SCAN", "program": "dft", "energy_above_hull_meV_per_atom": 104, "magnetic_order": "none"}, "notes_on_the_results": {"notes": ["The parameters are for atoms at rest. Velocities are for the γ ray of 77.3 keV. The splitting has the sign of eQVzz, for the ground level's tabulated quadrupole moment Q of +547 mb (Stone, IAEA, INDC(NDS)-0833, 2021).", "At Au the isomer shift comes out as +3.92 mm/s.", "By Löwdin's projections in the DFT code, Au's d orbitals hold 9.73 electrons, and dxy + dx²−y² − (dxz + dyz)/2 − dz² is +0.05, with z along the axis of Vzz. These counts move charge from anions to cations, so they compare only between sites with like neighbours, and to about 0.03 electron. A positive imbalance makes Vzz more positive, but uneven p orbitals, which aren't counted, often outweigh it.", "The isomer shift is against a source in Pt, from the density at the nucleus by a straight line that is fitted to the measured shifts of 12 sites. It misses those by nearly a fifth of their range, so the shift isn't given as a value."]}, "run_times": {"this_property": ["r²SCAN single point with electric field gradients (8 atoms, 2,662 k-points): 97 s on 4 vCPUs (Intel Xeon).", "r²SCAN single point with electric field gradients on a coarser k-mesh as a check (8 atoms, 1,024 k-points): 28 s on 4 vCPUs (Intel Xeon).", "r²SCAN single point (8 atoms, 500 k-points): 22 s on 4 vCPUs (Intel Xeon).", "Together these used 9.8 vCPU-minutes."]}}